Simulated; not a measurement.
{"reaction": "GeMe3(OtBu) → GeMe2(OtBu) + Me", "what": "Loss of Me from (tert-butoxy)trimethylgermane as a radical, in the gas", "ligands": {"Me": "methyl", "OtBu": "tert-butoxo"}, "about": "Each species is calculated as one uncharged molecule in vacuum, in its lowest form found, whatever its form in a real solid, liquid or vapour. Molecules are chosen to fill series, and some have never been made.", "series": ["Loss of Me from MMe3(OtBu) as a radical, in the gas", "Loss of X from Ge(OtBu)X3 as a radical, in the gas", "Loss of Me from GeMe3Z as a radical, in the gas"], "method": {"program": "The DFT code, in Gaussian basis sets, with all electrons and scalar relativity (X2C).", "structures": "Shapes, conformers and spins were searched with the learned potential OrbMol-v2. The lowest few of each spin were then relaxed in PBE0-D3(BJ), which also gave the harmonic vibrations. That used x2c-TZVPPall on C and H, and the energies' basis on other atoms.", "energies": "Single points on those structures, each with a search for lower electronic states, in x2c-TZVPPall (quadruple zeta from K on) with added diffuse functions, and with no counterpoise correction. Open shells are unrestricted, and so is a singlet where that lowers it. Each species has the spin that is lowest in ωB97M-V, which is the main method. ωB97M(2) is a double hybrid.", "CCSD(T)": "On restricted Hartree–Fock orbitals, in x2c-TZVPPall, plus MP2's change on going to x2c-QZVPPall with added diffuse functions. Hf to Hg instead have cc-pwCVTZ-PP and cc-pwCVQZ-PP, with core potentials. The valence is correlated, with any shells just under it, and the rest is frozen. It isn't extrapolated to a complete basis.", "thermal_terms": "An ideal gas at 1 bar, of rigid rotors with PBE0-D3(BJ)'s unscaled harmonic vibrations. The entropy of modes under about 100 cm⁻¹ is damped by Grimme's formula. Only one conformer counts, so entropies and free energies of floppy molecules are rough. All the methods share these terms, and the spin–orbit shift.", "charges_and_bond_orders": "Intrinsic charges and spin populations come from the DFT code's own form of intrinsic atomic orbitals, and bond orders are Wiberg–Mayer indices in similar orbitals.", "spin_orbit_coupling": "Only degenerate radicals' first-order lowering is counted, from their PBE0 orbitals, or for a free atom from the DFT code's built-in PBE atom."}, "check_against_measurements": "On 36 measured main-group bond enthalpies (nearly all to H, halogens or alkyls, and none of them to Ga or In), ωB97M-V is off by a mean of 10 kJ/mol (3.1%), and passes the marks that were set beforehand. Its changes between like molecules are 18% off, and 40 of the 40 clear ones have the right sign. The other methods' mean errors are PBE0-D3(BJ) 4.7% on 39, r²SCAN-D4 5.4% on 39, ωB97M(2) 3.3%, CCSD(T) 3.3% on 38. Cases that the two ωB97M functionals were probably fitted to don't count for those.", "check_of_the_search": "Of 139 random reactions that were searched again, with 2.5 times the effort and other random starts, 0 of 263 species and 2 of 32 saddles came out over 4 kJ/mol lower. The largest fall in a barrier was 41 kJ/mol (13%). The reaction enthalpies moved by a mean of 0.1 kJ/mol (0.04%). That leaves out 1 whose repeat hadn't ended.", "products_less_reactants": {"enthalpy_at_298_K_kJ_per_mol": {"ωB97M-V": 332.3, "PBE0-D3(BJ)": 321.9, "r²SCAN-D4": 303.1, "ωB97M(2)": 338.2, "CCSD(T)": 335.7}, "agreement": "The 5 values agree on its sign. They span 35 kJ/mol, or 11% of ωB97M-V's.", "its_parts_kJ_per_mol": {"ωB97M-V electronic energy": 347.9, "spin–orbit shift": 0.0, "PBE0-D3(BJ) zero-point energy": -21.0, "heating to 298 K": 5.4}, "PBE0-D3(BJ)_entropy_at_298_K_J_per_mol_K": 168, "ωB97M-V_Gibbs_energy_at_1_bar_kJ_per_mol": {"298 K": 282, "500 K": 248, "700 K": 215}, "D3(BJ)_dispersion's_part_of_PBE0's_value_kJ_per_mol": 10.2}, "the_broken_bond_in_PBE0-D3(BJ)": {"ligand": "Me", "distances_Å": {"Ge–C": 1.95}, "bond_order": 0.88, "relaxed_force_constant_N_per_m": 254, "ligand's_intrinsic_charge_e": -0.26, "ligand's_Bader_charge_e": -0.39, "electronic_energy_to_part_the_unrelaxed_fragments_kJ_per_mol": 372, "their_relaxation_afterwards_kJ_per_mol": {"the rest": -1, "the ligand": -33}}, "ceilings_on_the_rate": {"method": "A rough ceiling, as no path was searched: the equilibrium constant, times the rate at which the two products would rejoin if every collision of hard spheres 5 Å across did so, and at most kT/h. A barrier to rejoining, a change of spin or the need to line up makes the real rate lower, perhaps by powers of ten. It's the forward rate alone, in the high-pressure limit, so a small molecule at a reactor's pressure can be far slower, and a surface far faster. The rates aren't checked against measurements, and an error of 10 kJ/mol changes one 8-fold at 300 °C. The methods share their entropies, whose error can be tenfold too, and isn't in the spread.", "200 °C": {"log10_of_the_rate_per_s": {"ωB97M-V": -17.9, "PBE0-D3(BJ)": -16.7, "r²SCAN-D4": -14.7, "ωB97M(2)": -18.5, "CCSD(T)": -18.3}, "spread_across_methods_in_powers_of_ten": 3.9, "in_ωB97M-V": {"set_by": "the products' parting", "ΔH_kJ_per_mol": 333, "log10_of_the_prefactor_of_exp(−ΔH/RT)_per_s": 18.8}}, "300 °C": {"log10_of_the_rate_per_s": {"ωB97M-V": -11.5, "PBE0-D3(BJ)": -10.6, "r²SCAN-D4": -8.9, "ωB97M(2)": -12.1, "CCSD(T)": -11.8}, "spread_across_methods_in_powers_of_ten": 3.2, "in_ωB97M-V": {"set_by": "the products' parting", "ΔH_kJ_per_mol": 332, "log10_of_the_prefactor_of_exp(−ΔH/RT)_per_s": 18.7}}, "400 °C": {"log10_of_the_rate_per_s": {"ωB97M-V": -7.1, "PBE0-D3(BJ)": -6.3, "r²SCAN-D4": -4.8, "ωB97M(2)": -7.5, "CCSD(T)": -7.4}, "spread_across_methods_in_powers_of_ten": 2.7, "in_ωB97M-V": {"set_by": "the products' parting", "ΔH_kJ_per_mol": 331, "log10_of_the_prefactor_of_exp(−ΔH/RT)_per_s": 18.6}}}, "species": [{"species": "GeMe3(OtBu)", "name": "(tert-butoxy)trimethylgermane", "formula": "C7H18GeO", "spin": "singlet", "starts_relaxed": {"by the learned potential": 32, "by DFT, until clearly higher": 2}, "in_PBE0-D3(BJ)": {"bonds_to_the_centre": [{"ligand": "Me", "count": 2, "distances_Å": {"Ge–C": 1.948}, "bond_order": 0.88, "relaxed_force_constant_N_per_m": 256, "ligand's_intrinsic_charge_e": -0.26}, {"ligand": "Me", "count": 1, "distances_Å": {"Ge–C": 1.937}, "bond_order": 0.91, "relaxed_force_constant_N_per_m": 270, "ligand's_intrinsic_charge_e": -0.24}, {"ligand": "OtBu", "count": 1, "distances_Å": {"Ge–O": 1.789}, "bond_order": 0.77, "relaxed_force_constant_N_per_m": 344, "ligand's_intrinsic_charge_e": -0.44}], "angles_degrees": {"C–Ge–C": [111], "C–Ge–O": [101, 110, 112]}, "centre's_charge_e": {"intrinsic": 1.2, "Bader": 1.83}, "dipole_moment_D": 1.26, "highest_filled_level_eV": -7.15, "orbital_gap_eV": 6.85, "zero_point_energy_kJ_per_mol": 619.5, "entropy_at_298_K_J_per_mol_K": 490, "strongest_harmonic_infrared_bands_[cm⁻¹,km/mol]": [[623, 62], [838, 166], [1010, 144], [1231, 142], [3134, 91]], "atoms_Å": "Ge 0.000 0.000 0.000; C 1.118 0.475 -1.522; H 1.577 -0.425 -1.934; H 1.909 1.152 -1.198; H 0.539 0.961 -2.307; C 0.997 -1.047 1.289; H 0.365 -1.290 2.143; H 1.354 -1.974 0.839; H 1.855 -0.475 1.643; C -1.605 -0.941 -0.582; H -2.241 -1.175 0.271; H -1.311 -1.876 -1.063; H -2.178 -0.354 -1.300; C -1.275 2.870 -0.822; C -1.313 2.490 0.653; C -0.894 3.683 1.501; C -2.716 2.043 1.047; O -0.381 1.464 0.954; H -1.590 2.036 -1.454; H -1.950 3.705 -1.020; H -0.267 3.167 -1.114; H -0.893 3.406 2.556; H -1.575 4.524 1.360; H 0.115 3.999 1.230; H -2.728 1.741 2.096; H -3.042 1.196 0.442; H -3.437 2.853 0.911"}}, {"species": "GeMe2(OtBu)", "name": "(tert-butoxo)dimethylgermanium", "formula": "C6H15GeO", "spin": "doublet", "⟨S²⟩_in_ωB97M-V": 0.752, "starts_relaxed": {"by the learned potential": 32, "by DFT, until clearly higher": 2}, "in_PBE0-D3(BJ)": {"bonds_to_the_centre": [{"ligand": "Me", "count": 1, "distances_Å": {"Ge–C": 1.954}, "bond_order": 0.94, "relaxed_force_constant_N_per_m": 241, "ligand's_intrinsic_charge_e": -0.22}, {"ligand": "Me", "count": 1, "distances_Å": {"Ge–C": 1.969}, "bond_order": 0.91, "relaxed_force_constant_N_per_m": 221, "ligand's_intrinsic_charge_e": -0.23}, {"ligand": "OtBu", "count": 1, "distances_Å": {"Ge–O": 1.792}, "bond_order": 0.85, "relaxed_force_constant_N_per_m": 333, "ligand's_intrinsic_charge_e": -0.4}], "angles_degrees": {"C–Ge–C": [110], "C–Ge–O": [101, 109]}, "centre's_charge_e": {"intrinsic": 0.86, "Bader": 1.33}, "centre's_intrinsic_spin_population": 0.73, "dipole_moment_D": 0.81, "highest_filled_level_eV": -5.41, "orbital_gap_eV": 3.19, "zero_point_energy_kJ_per_mol": 520.3, "entropy_at_298_K_J_per_mol_K": 464, "strongest_harmonic_infrared_bands_[cm⁻¹,km/mol]": [[996, 142], [1226, 148], [1387, 48], [3118, 56], [3136, 93]], "atoms_Å": "Ge 0.000 0.000 0.000; C 0.757 -0.128 -1.797; H 0.863 0.883 -2.197; H 1.735 -0.607 -1.761; H 0.097 -0.699 -2.448; C 1.192 1.051 1.163; H 2.189 0.610 1.146; H 0.830 1.080 2.188; H 1.239 2.068 0.768; C -3.407 -0.276 0.504; C -2.622 1.029 0.551; C -3.464 2.171 0.001; C -2.195 1.335 1.981; O -1.500 0.931 -0.312; H -3.696 -0.501 -0.524; H -4.310 -0.216 1.115; H -2.795 -1.100 0.877; H -4.374 2.302 0.590; H -3.742 1.965 -1.033; H -2.896 3.102 0.025; H -3.067 1.483 2.621; H -1.587 2.241 2.012; H -1.613 0.509 2.398"}}, {"species": "Me", "name": "methyl radical", "formula": "CH3", "smiles": "[CH3]", "spin": "doublet", "⟨S²⟩_in_ωB97M-V": 0.753}], "run_times": ["search over shapes, conformers and spins, with the learned potential OrbMol-v2, 3 runs (4 to 27 atoms): 14 to 146 s each on 4 vCPUs (AMD EPYC, Intel Xeon).", "PBE0-D3(BJ) relaxations and vibrations, in the DFT code (27 atoms): 97 s on 16 vCPUs (AMD EPYC).", "single points in four functionals, with PBE0's charges and bond orders, in the DFT code (27 atoms): 60 s on 16 vCPUs (AMD EPYC).", "PBE0-D3(BJ) relaxations and vibrations, in the DFT code (23 atoms): 363 s on 8 vCPUs (AMD EPYC).", "single points in four functionals, with PBE0's charges and bond orders, in the DFT code (23 atoms): 138 s on 8 vCPUs (AMD EPYC).", "PBE0-D3(BJ) relaxations and vibrations, in the DFT code (4 atoms): 14 s on 4 vCPUs (Intel Xeon).", "single points in four functionals, with PBE0's charges and bond orders, in the DFT code (4 atoms): 15 s on 4 vCPUs (AMD EPYC).", "CCSD(T) in a triple-zeta basis, and MP2 in a quadruple-zeta one, in the DFT code, 2 runs (23 to 27 atoms): 28 to 46 s each on one H200.", "CCSD(T) in a triple-zeta basis, and MP2 in a quadruple-zeta one, in the DFT code (4 atoms): 4 s on 4 vCPUs (AMD EPYC).", "PBE0-D3(BJ) single points of the two unrelaxed fragments, in the DFT code (23 atoms): 7 s on 8 vCPUs (AMD EPYC)."]}